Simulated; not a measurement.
{"formula": "Ag2HfF8", "space_group": "P-3m1", "property": "a calculation that gave no result", "of": {"calculation": "magnetocrystalline anisotropy", "settings": {"functional": "r2SCAN", "self-consistent": false}}, "method": {"name": "magnetocrystalline anisotropy, for the crystal as relaxed in r²SCAN", "program": "dft"}, "notes": ["The remaining notes are on the crystal's structure and ground state.", "r²SCAN can choose the wrong magnetic order, or give one to a crystal that really has none."], "caution": "The crystal's structure or ground state is in some doubt; see the notes after the results.", "structure": {"cell": {"a": 6.761, "c": 4.156}, "sites": [["Ag", "2d", "1/3", "2/3", 0.262], ["Hf", "1a", 0, 0, 0], ["F", "2d", "1/3", "2/3", 0.7621], ["F", "6i", 0.1449, 0.8551, 0.2547]], "relaxed_in": "r²SCAN", "starting_structure": "a calculated one from the Alexandria database"}, "ground_state": {"method": "r²SCAN", "program": "dft", "energy_above_hull_meV_per_atom": 121, "magnetic_order": "antiferromagnetic"}, "notes_on_the_results": {"notes": ["The anisotropy is not settled, since the spins' response to spin–orbit coupling could not be solved in second variation. Self-consistent runs, which don't need that response, weren't made.", "The remaining notes are on the crystal's structure and ground state.", "Without a U, the gap in r²SCAN of a compound with moments on an open d shell can be several times too narrow."]}, "run_times": {"this_calculation": ["r²SCAN single point with force-theorem magnetic anisotropy, stopped by an error (22 atoms, 4×4×4 k-mesh, spin-polarised): 42 s on 16 vCPUs (AMD EPYC).", "r²SCAN single point (22 atoms, 4×4×4 k-mesh, spin-polarised): 31 s on 4 vCPUs (AMD EPYC).", "pymatgen, Ewald sums of magnetic dipoles: 2 s on 4 vCPUs (AMD EPYC).", "Together these used 13 vCPU-minutes."]}}